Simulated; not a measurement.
{"formula": "CoPt5", "space_group": "P4/mmm", "property": "orbital make-up of the electronic states", "method": {"name": "r²SCAN, with Löwdin's projections of the states", "program": "our DFT code", "known_error": "In our tests on 61 crystals, our DFT code and VASP agreed within 0.05 eV on a centre and 1 point on a share nine times in ten, but another choice of orbitals often changes a share by 10 to 60% of itself, and typically moves a centre by 0.1 eV, or by 0.3 for an early metal's d and 0.7 for a metal's p."}, "notes": ["Our DFT code projects the states on free atoms' orbitals, made orthogonal by Löwdin's method, and our own script averages over energy, so counts and shares are approximate.", "A shell's centre is the mean energy of the middle 80% of its filled states, over all its element's atoms, and its marks are the means around their 10% and 90% points. Its count includes its share of the bonds, so a formally empty shell has one too.", "Energies are from the Fermi level, and states are counted down to −12 eV. A shell may have gaps between its marks, so its centre is a mean and needn't be a level. Weight in a distant band can pull a mark far out, and the centre too.", "Densities of states are of both spins, and are converged to about 5%, except beside narrow peaks and in dips. Those at the Fermi level are averaged over about 0.1 eV, so beside a steep edge they take in its tail.", "The rest of the states lies in shells that aren't named, such as most elements' outer s, or in no orbital, as between the atoms. Most metals' empty p shells aren't projected on, so their neighbours' counts and shares take in part of that weight.", "These states are calculated without spin–orbit coupling, which would split Pt 5d.", "The remaining notes are on the crystal's structure and ground state.", "r²SCAN puts the magnetic metals Cr, Fe and Co too low in energy beside many of their compounds, so one that has been made can seem unstable, most of all where that element is among its competing phases.", "r²SCAN can give a metal moments that are too large, or that the real one lacks, and can choose the wrong order."], "values": {"filled_shells": {"Co 3d": {"electrons_per_atom": 7.6, "centre_eV": -2.85, "lower_mark_eV": -5.2, "upper_mark_eV": -0.6}, "Pt 5d": {"electrons_per_atom": 9.0, "centre_eV": -3.44, "lower_mark_eV": -6.2, "upper_mark_eV": -0.7}}, "states_at_the_fermi_level_per_eV_per_atom": 1.07, "mean_states_per_eV_per_atom_in_ranges_from_the_fermi_level": {"−1.5 to 0 eV": 1.29, "−0.3 to 0 eV": 1.3, "0 to 0.3 eV": 0.97, "0 to 1.5 eV": 0.68}, "shares_at_the_fermi_level_percent": {"Pt 5d": 77, "Co 3d": 16, "the rest": 7}, "states_at_the_fermi_level_per_eV_per_atom_of_its_element": {"Co 3d": 1.05, "Pt 5d": 0.99}}, "structure": {"cell": {"a": 2.737, "c": 11.753}, "sites": [["Co", "1a", 0, 0, 0], ["Pt", "1d", 0.5, 0.5, 0.5], ["Pt", "2g", 0, 0, 0.3277], ["Pt", "2h", 0.5, 0.5, 0.1516]], "relaxed_in": "r²SCAN", "starting_structure": "a calculated one from the Alexandria database"}, "ground_state": {"method": "r²SCAN", "program": "our DFT code", "energy_above_hull_meV_per_atom": 34, "magnetic_order": "ferromagnetic"}, "notes_on_the_results": {"notes": ["Within 1.5 eV of the Fermi level the density of states, per eV and atom and averaged over about 0.1 eV, is highest (1.43) at −0.25 eV. Within 1.5 eV of the Fermi level it is lowest (0.31) at the upper end of that range."]}, "run_times": {"this_property": ["Our DFT code, r²SCAN single point with density of states (6 atoms, 507 k-points, 3,456-point k-mesh for the density of states, spin-polarised): 30 s on 16 vCPUs (AMD EPYC)."]}}